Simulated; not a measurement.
{"formula": "HfW2O8", "space_group": "P2_13", "property": "point defect", "of": {"defect": "C on O's site", "site": ["O", "12b", 0.038, 0.8069, 0.8178]}, "method": {"name": "r²SCAN supercell at one k-point, searched from several starting structures in PBEsol, corrected for its size, and set against HSE06's band edges", "program": "VASP 6.6.1, with our DFT code for the band edges and the permittivity, and pydefect 0.10.1 for the correction", "known_error": "Twenty-four acceptors' levels were 0.26 eV from measured ones on average, and mostly too deep; formation energies were 0.5 eV off for Schottky and Frenkel pairs, nearly all in halides, and a like calculation of neutral oxygen vacancies was 0.8 eV off."}, "notes": ["The band edges are HSE06's, by our DFT code, 5.4 eV apart. Aligned by the mean electrostatic potential, HSE06's valence-band top lies 0.69 eV below r²SCAN's, and its conduction-band bottom 0.42 eV above r²SCAN's, whose gap is 4.33 eV with the supercell's settings. These values leave out spin–orbit coupling, which narrows the ground state's gap by 0.07 eV. Unless it is said below, a deep level stays put while those edges move, so its depth changes by that edge's shift.", "The remaining notes are on the crystal's structure and ground state.", "In a wide-gap oxide of Ti, V, Nb, Ta, Mo or W, the gap in r²SCAN is typically 0 to 15% below the measured edge of absorption, by our tests."], "caution": "Some of these results are doubtful; see the notes after them.", "structure": {"cell": {"a": 9.171}, "sites": [["Hf", "4a", 0.2515, 0.2515, 0.2515], ["W", "4a", 0.5913, 0.5913, 0.5913], ["W", "4a", 0.8509, 0.8509, 0.8509], ["O", "4a", 0.4834, 0.4834, 0.4834], ["O", "4a", 0.7418, 0.7418, 0.7418], ["O", "12b", 0.038, 0.8069, 0.8178], ["O", "12b", 0.0446, 0.3028, 0.188]], "relaxed_in": "r²SCAN", "starting_structure": "a calculated one from the Materials Project"}, "values": {"stable_charges": null, "transition_levels": null, "formation_energy_with_fermi_level_at_valence_band_top_eV": null, "formation_energy_with_fermi_level_in_mid_gap_eV": null}, "ground_state": {"method": "r²SCAN", "program": "our DFT code", "energy_above_hull_meV_per_atom": 40, "magnetic_order": "none"}, "notes_on_the_results": {"notes": ["Charges from +4 to −2 were calculated, in a supercell of 88 atoms whose images lie 13.0 Å apart. There, at one mean-value k-point, away from Γ, VASP relaxed 25 defect structures with PBEsol, and then, with r²SCAN, the best at each charge that the defect held. A relaxation stops, often at its first step in the second functional, once it is predicted to gain under 4 meV more in the first or 8 meV in the second, and that gain is counted. One that runs out of steps may have up to 50 meV left. The size correction (after Kumagai and Oba) uses a static permittivity of 10.3. Of three sites it is on the one that is lowest at a charge of −2, by 0.12 and 0.16 eV in PBEsol. Its other charges were started only there, and on another site its levels may differ. Of the four sites that O has, only three were calculated.", "The defect's levels aren't settled, since at a charge of +4 a run didn't finish or didn't settle.", "The study goes on without counting those runs of the defect, so none of the numbers below is settled. As the Fermi level rises through the gap, the defect's charge goes from +4 to +3, then −1, then −2. (+4/+3) lies 3.18 eV above the valence-band top and 2.26 eV below the conduction-band bottom: its electron traps itself on and around one C (one with 1 O neighbour). That comes from the closed shell's own orbital, counted from the band edge, which avoids the self-interaction that spreads such a carrier. This level moves with that edge, so HSE06's shift is no part of its depth. (+3/−1) lies 3.50 eV above the valence-band top and 1.94 eV below the conduction-band bottom. It takes more than one electron at once (negative U), and there the charge +2 lies 0.79 eV higher, +1 lies 0.17 eV higher and 0 lies 0.16 eV higher. (−1/−2) lies 4.01 eV above the valence-band top and 1.43 eV below the conduction-band bottom.", "At a charge of −2, it has 1 W at 1.79 Å and 1 Hf at 2.09 Å, where O had 1 W at 1.79 Å and 1 Hf at 2.09 Å. At a charge of −1, with one unpaired electron and 57% of the atoms' spin on one C, it has 1 W at 1.86 Å and 1 Hf at 2.19 Å, where O had 1 W at 1.79 Å and 1 Hf at 2.09 Å. At a charge of +4, it has 1 O at 1.14 Å, where O had 1 W at 1.79 Å and 1 Hf at 2.09 Å (of which 1 Hf is now 2.50 Å away and 1 W is now 3.61 Å away), and lies 1.3 Å off the site, and one W atom has moved 1.4 Å away from the defect's site. At a charge of +3 the defect has the trapped electron. 38% of its orbital is on one C, with 27% on one O and 18% on one Hf nearby. The C's bond to O, of 1.14 Å, lengthens by 0.05 Å.", "Formation energy, not settled: 2.81 eV with the Fermi level in mid-gap (−8.07 eV at the valence-band top and 2.23 eV at the conduction-band bottom), under the conditions of growth that favour the defect most, with chemical potentials, counted from the elements at 0 K, of 0.00 eV for C and −2.29 eV for O, in equilibrium with elemental C, solid WO₃ from the Materials Project and solid W₉O₂₆ (structure by analogy). Where the energy is below zero, the defect would form until it had moved the Fermi level. These energies put the crystal 40 meV per atom above its competing phases of other formulas, so it is taken as level with them, which narrows the chemical potentials' range or fixes them.", "At a charge of +3 the defect can capture a hole from the valence-band top, which frees 3.18 eV. Its luminescence isn't settled, since its levels aren't, so these numbers are only for information. The atoms then move, by 4.8 amu^½ Å in mass-weighted distance, and give 1.25 eV to phonons, so the emission peaks at 1.93 eV. Of that relaxation, 0.37 eV is the correction for the cell's size, mostly for the ions' polarisation beyond it. The motion and its forces are only those within the cell. By the forces that set off that motion, the phonons' mean energy is 135 meV, and so the Huang–Rhys factor is 9.2. That makes the band 0.97 eV wide at half its height in the cold, and 0.97 eV at 300 K. The two states' parabolas cross 0.75 eV up, which is the classical barrier to capture without light. Any error in HSE06's gap passes into these energies.", "At a charge of +4 and 0 at least one starting structure didn't settle, or rearranged the whole cell, and is left out.", "No charge more positive than +4 was calculated, though it may reach one, so a level may be missing, and the formation energy too high. Only the nearest neighbours are listed, so longer bonds may be left out."]}, "run_times": {"this_property": ["Our DFT code, HSE06 single point with band energies (44 atoms, 2×2×2 k-mesh, bands at 1 k-point): 3.5 min on 16 vCPUs (AMD EPYC).", "Our DFT code, r²SCAN single point with band energies (44 atoms, 32 k-points, bands at 4 k-points): 16 s on 16 vCPUs (AMD EPYC).", "Our DFT code, r²SCAN DFPT Γ-point phonons, permittivity and Born charges with their ground state (44 atoms, 3×3×3 k-mesh, further k-points of its own for the field's response): 4.9 min on 16 vCPUs (AMD EPYC).", "pydefect, finite-size charge corrections, 28 runs: 2 to 3 s each on 4 vCPUs, summing to 67 s.", "Its runs, timed or not, include those on the perfect crystal, and any on an element, but not those behind its hull of competing phases."]}}